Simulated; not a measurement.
{"formula": "Mg3PN", "space_group": "R-3c", "property": "electronic permittivity and Born charges", "method": {"name": "HSE06 perturbation theory, with the ions held, on the structure from r²SCAN", "program": "dft", "known_error": "In our tests of HSE06 on 19 crystals without moments, the electronic permittivity was typically 2% from the measured one, and at worst 35% too low."}, "notes": ["The indices and the reflectance, at normal incidence, hold well below the gap and above the vibrations, and the polarisability is by Clausius and Mossotti's relation. A single permittivity is a mean over directions, and the single index and the reflectance follow from the mean electronic permittivity. The principal indices are listed lowest first, and the birefringence is their spread.", "Tensors have x along a and y in the plane of a and b, and a Born tensor is that of the atom at its site's listed position, with a row for each direction of the field.", "The remaining notes are on the crystal's structure and ground state.", "The gap in r²SCAN is typically 20 to 30% too narrow, by our tests."], "caution": "Some of these results are doubtful; see the notes after them.", "structure": {"cell": {"a": 5.902, "c": 14.311}, "sites": [["Mg", "18e", 0.4481, 0, 0.25], ["P", "6a", 0, 0, 0.25], ["N", "6b", 0, 0, 0]], "relaxed_in": "r²SCAN", "starting_structure": "a calculated one from the Alexandria database"}, "values": {"electronic_permittivity": 7.57, "refractive_index": 2.75, "principal_refractive_indices": [2.744, 2.744, 2.767], "birefringence": 0.023, "reflectance_below_the_gap": 0.218, "electronic_polarisability_Å3_per_formula_unit": 11.8, "electronic_permittivity_tensor": [[7.53, 0, 0], [0, 7.53, 0], [0, 0, 7.66]], "born_charges_e": [{"site": "Mg", "mean": 2.23, "tensor": [[2.42, 0, 0], [0, 2.01, -0.41], [0, -0.42, 2.25]]}, {"site": "P", "mean": -3.33, "tensor": [[-3.32, 0, 0], [0, -3.32, 0], [0, 0, -3.35]]}, {"site": "N", "mean": -3.35, "tensor": [[-3.32, 0.15, 0], [-0.15, -3.32, 0], [0, 0, -3.39]]}]}, "ground_state": {"method": "r²SCAN", "program": "dft", "energy_above_hull_meV_per_atom": 0, "magnetic_order": "none"}, "notes_on_the_results": {"notes": ["The structure's stability wasn't tested in HSE06. In r²SCAN a vibration at Γ is imaginary, at 46i cm⁻¹."]}, "run_times": {"this_property": ["HSE06 single point (10 atoms, 3×3×3 k-mesh): 7 s on 16 vCPUs (Intel Xeon).", "HSE06 DFPT permittivity and Born charges with their ground state (10 atoms, 3×3×3 k-mesh, 6×6×6 k-mesh for the field's response in a reduced basis, 8×8×8 k-mesh for the sum of the electric susceptibility, 2×2×2 k-mesh for the exact exchange in that response): 4.0 min on 16 vCPUs (Intel Xeon).", "Together these used 65 vCPU-minutes."]}}